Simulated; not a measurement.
{"step": "SiCl3F* → SiCl3* + F*", "face": "HfSi(210)", "about": "Part of a network of reactions for the thermal atomic layer deposition of HfSi on itself. The slab was cut from the crystal at rev-vdW-DF2's lattice (a = 6.878, b = 3.778, c = 5.234 Å), and is 6.0 Å thick, with its lowest 42% of atoms held and Si outermost. In rev-vdW-DF2 it had the lowest surface energy of 39 endings of 9 low-index faces that aren't polar, each in its smallest cell, at chemical potentials midway between those of the film's equilibria with its two neighbouring solids. In rev-vdW-DF2's tests of this slab with Cl, CO and an adatom, a finer k-mesh than the energies' moved an energy of adsorption by up to 0.004 eV (0.2%), a wider cell (where the site was the same) by 0.009 eV (0.5%), and more held layers by 0.07 eV (4.1%), where the percentages are of those energies' mean size.", "method": "Plane-wave PAW DFT in our DFT code. rev-vdW-DF2 made the structures and vibrations, from starts that learned potentials proposed, and r²SCAN+rVV10, optB88-vdW and RPBE are single points on those structures. optB88-vdW is close kin to rev-vdW-DF2, so their agreement shows little, and RPBE has no dispersion, so it binds large fragments too weakly. A star marks what is adsorbed. Each fragment is alone in its cell on a clean face, where a film that grows is crowded and rough. Energies are electronic, with no zero-point energy unless they say so. The slab is Hf24Si24, with its lowest 20 atoms held, in a cell of 1.07 nm² by 25 Å, with a dipole correction. Its k-mesh is 2×2 shifted for structures and 3×3 for energies, which are extrapolated from a Gaussian smearing of 0.2 eV. Each energy had a search for lower electronic states. rev-vdW-DF2's also tested for a magnet, and the other methods have spin only where it found one. Wavenumbers are with the slab held still, so by the reduced mass the stretch of a bond to one of its atoms is too low, by up to about half where that atom is much the lighter. Reactants and products are each at their lowest found, and apart, from runs that aren't among those timed here. For a metal complex that any cycle doses, a whole silane, H2, O2, O3 and N2O, that is only among the forms in which it lands from the gas. Free molecules and solids were relaxed in rev-vdW-DF2 too, in cells and meshes of their own, and each method has one cutoff for them and the slab. Atoms count as bonded within 1.22 times the sum of their covalent radii plus 0.1 Å, and hollows of different stacking aren't told apart.", "search": "The learned potential PET-MAD began 36 scans and 80 guesses with the bonds half made, and refined the lowest. Another learned potential climbed from 32 copies of the lowest tops. DFT tried 4 of the lowest paths, and a lower one may exist. Moves between sites and conformers are taken to be faster than the step. One calculator jumped between all these structures, which is the likely cause of any warning on its trajectory's energy.", "known_errors": ["Against 15 barriers of small molecules on Ru, Rh, Ir and NiAl, derived from measurements (three are those of functionals that match molecular beams, one of them RPBE), the mean absolute error was 0.41 eV (46% of the mean size) in rev-vdW-DF2, 0.50 (55%) in r²SCAN+rVV10, 0.35 (39%) in optB88-vdW and 0.16 (18%) in RPBE. On average rev-vdW-DF2 put the 7 from the gas 0.56 eV (77%) too low, the 5 splittings on the surface 0.29 eV (31%) too low and the 3 recombinations 0.28 eV (22%) too high. In rev-vdW-DF2, 29 differences between them of over 0.2 eV (0.87 on average) were 58% off, and 86% had the right sign. So rev-vdW-DF2 missed our pass mark (0.2 eV and 25%, with differences under 50% off and 85% right in sign). RPBE met it. Trends between faces are barely tested. No measured case had a halogen, a precursor or a large ligand, or was on Mo or a silicide.", "A random 162 steps were searched again on PET-MAD alone, about three times as hard and from another seed. In rev-vdW-DF2 its top was over 0.1 eV lower (about 14% of a typical barrier) in 24, and that much higher in 11. Only 10 of the lower ones were converged saddles that lead to the products, and those were at most 0.5 eV lower.", "As a test of the program alone, VASP made r²SCAN+rVV10 single points on the same structures for 1099 steps of smaller fragments without spin. Its barriers differed from our DFT code's by a mean 0.004 eV (0.6% of their mean size), and by at most 0.03."], "outcome": "On the lowest proposed path DFT couldn't converge this step's saddle, so the barrier is only an estimate, which may be too high or too low. The top is no stationary point: DFT relaxed it with its reacting coordinates held where PET-MAD's path was highest, and with springs on any other bond within the adsorbate that was about to part. ", "reaction_energy_eV": {"rev-vdW-DF2": -1.81, "r²SCAN+rVV10": -1.63, "optB88-vdW": -1.82, "RPBE": -1.5, "range": "0.32 eV, 19% of their mean size (0.19 eV without RPBE)", "signs": "agree"}, "in_rev-vdW-DF2": {"apart": {"SiCl3F*": "Cl to 1 Hf", "SiCl3*": "Si to 1 Hf; Cl to 1 Hf (×2)", "F*": "F to 1 Hf"}, "at_the_top": {"bonds_to_the_slab_Å": {"F1–Hf(s)": [2.47]}, "own_bonds_Å": {"F1–Si2": 1.64, "Si2–Cl3": 2.02, "Si2–Cl4": 2.02, "Si2–Cl5": 2.03}, "bader_charge_e": -0.1, "bader_charges_e": {"F1": -0.88, "Si2": 2.98, "Cl3": -0.73, "Cl4": -0.71, "Cl5": -0.75}, "work_function_eV": {"clean": 4.4, "with_it": 3.89}, "d_band_centre_of_the_bonded_atoms_when_clean_eV": 1.36, "largest_move_of_a_slab_atom_Å": 0.08, "wavenumbers_cm-1": "18 27 29 57 62 76 159 162 220 252 274 431 607 613 754", "structure_Å": "F1 0.00 0.00 2.09; Si2 0.71 0.92 3.24; Cl3 2.59 0.25 3.53; Cl4 -0.40 0.64 4.91; Cl5 0.62 2.86 2.65; Hf(s) 0.02 -0.23 -0.37"}}, "notes": ["SiCl3F* is taken as it lands from the gas, with no full bond from its Si to the slab. A form with one may be much lower, and may be the one in which it lands on another face.", "Past the top further bonds part, to give SiCl2* + Cl* + F*, so the path doesn't end at the equation's products, and any backward rate follows only from detailed balance.", "In RPBE the reactant lies above the free molecule at this structure, so that method's rates here mean little."], "run_times": ["a search for a fragment's poses with the learned potential PET-MAD (53 atoms): 276 s on 16 vCPUs (AMD EPYC).", "a search for a step's saddles with the learned potential PET-MAD (53 atoms): 3,837 s on 16 vCPUs (Intel Xeon).", "rev-vdW-DF2 search for a saddle and its ends in our DFT code, with the learned potential PET-MAD choosing the steps (53 atoms): 4,465 s on 16 vCPUs (Intel Xeon).", "rev-vdW-DF2 relaxation of a slab in our DFT code (48 atoms): 69 s on 16 vCPUs (Intel Xeon).", "rev-vdW-DF2 single point on a slab in our DFT code, with a search for lower electronic states, 3 runs (48 to 53 atoms): 46 to 757 s each on 16 vCPUs (AMD EPYC, Intel Xeon).", "r²SCAN+rVV10 single point on a slab in our DFT code, with a search for lower electronic states, 2 runs (48 to 53 atoms): 94 to 138 s each on 16 vCPUs (AMD EPYC).", "optB88-vdW single point on a slab in our DFT code, with a search for lower electronic states, 2 runs (48 to 53 atoms): 37 to 55 s each on 16 vCPUs (AMD EPYC, Intel Xeon).", "RPBE single point on a slab in our DFT code, with a search for lower electronic states, 2 runs (48 to 53 atoms): 28 to 33 s each on 16 vCPUs (AMD EPYC).", "searches for saddles and their ends with a learned potential, and not DFT (53 atoms): 23 s on one shared H100.", "rev-vdW-DF2 force constants of an adsorbate by finite differences in our DFT code (53 atoms): 459 s on 16 vCPUs (AMD EPYC)."]}